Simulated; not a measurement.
{"formula": "PtHg", "space_group": "P4/mmm", "property": "the elastic constants, and the bulk, shear and Young's moduli, in a hybrid", "method": {"name": "small strains in a hybrid, starting from the crystal as relaxed in B3LYP", "program": "dft", "run_in": "B3LYP", "as_run": ["The DFT code strained the relaxed crystal in B3LYP. Its stresses are corrected for a coarse k-mesh by runs of r²SCAN. r²SCAN has next to no gap there, so that correction is rough. With unscreened exchange a metal's shear constants may be further off."], "in_general": "The crystal is strained slightly along each independent direction, in the hybrid that relaxed it and its own magnetic order. Each cell's atoms are relaxed on a coarse k-mesh, and r²SCAN's change of stress on a fine one corrects for that, except in a magnetic or correlated insulator, or where a strain nearly closes r²SCAN's gap. The moduli are Hill's means at 0 K. The DFT code relaxes the crystal and each strained cell's atoms, and gives the stresses. Our own scripts combine them and fit the constants.", "caveats": ["Those differ slightly, which adds to the error of any difference between the runs, and can by itself fail a check."]}, "caution": "Some of these results are doubtful; see the notes after them.", "structure": {"cell": {"a": 3.068, "c": 3.976}, "sites": [["Pt", "1a", 0, 0, 0], ["Hg", "1d", 0.5, 0.5, 0.5]], "relaxed_in": "B3LYP", "starting_structure": "a measured one from the Crystallography Open Database"}, "values": {"bulk_modulus_in_GPa": 128, "shear_modulus_in_GPa": 28, "Young's_modulus_in_GPa": 77}, "notes_on_the_results": {"notes": ["The DFT code strained the relaxed crystal in B3LYP. Its stresses are corrected for a coarse k-mesh by runs of r²SCAN. r²SCAN has next to no gap there, so that correction is rough. With unscreened exchange a metal's shear constants may be further off.", "Elastic constants in GPa (atoms relaxed under strains of about 2%, x along a and y in the plane of a and b): C₁₁ = 186, C₁₂ = 92.8, C₁₃ = 106, C₃₃ = 175, C₄₄ = 24.5, C₆₆ = 16.4.", "A polycrystal, by Hill's mean: bulk modulus 128 GPa, shear modulus 27.5 GPa, Young's modulus 77.0 GPa, Poisson's ratio 0.40.", "With 1,944 k-points on the coarse mesh in place of 1,372, the bulk and shear moduli are 128 and 25.9 GPa, and single strains' stiffnesses move by up to 18%.", "Held at the hybrid's lattice and not its own, and with its atoms relaxed, r²SCAN gives a bulk modulus of 112 GPa and a shear modulus of 23.5 GPa."], "on_the_method": {"caveats": ["With 1,944 k-points on the coarse mesh in place of 1,372, the bulk and shear moduli are 128 and 25.9 GPa, and single strains' stiffnesses move by up to 18%."]}}, "run_times": {"this_calculation": ["r²SCAN relaxation in a fixed cell for the elastic constants, 5 runs (2 atoms, 15,309 k-points, 1 step): 8 to 38 s each on 16 vCPUs, summing to 1.8 min.", "B3LYP relaxation in a fixed cell for the elastic constants, 4 runs (2 atoms, 1,372 k-points, 1 step): 48 to 75 s each on 16 vCPUs (AMD EPYC), summing to 3.8 min.", "r²SCAN single point for the elastic constants, 8 runs (2 atoms): from 5 s (1,372 k-points) to 8 s (1,944 k-points) on 4 vCPUs, summing to 51 s.", "r²SCAN single point for the elastic constants, 2 runs (2 atoms, 15,309 k-points): 9 to 11 s each on 16 vCPUs (AMD EPYC).", "r²SCAN single point for the elastic constants, 2 runs (2 atoms, 15,309 k-points): 22 to 24 s each on 4 vCPUs.", "B3LYP single point for the elastic constants, 4 runs (2 atoms, 1,944 k-points): 71 s to 3.1 min each on 16 vCPUs, summing to 9.3 min.", "Together these used 4.2 vCPU-hours."]}}